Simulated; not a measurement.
{"material": "amorphous Tm₀.₇Al₀.₃O₀.₉₁N₀.₃₉ on Si", "family": "amorphous insulators on silicon, germanium and other cubic channels", "design": {"channel": "Si", "host": "Tm", "guest": "Al", "share": 0.3, "nitrogen": 0.3}, "what": "one cell of amorphous Tm₀.₇Al₀.₃O₀.₉₁N₀.₃₉", "formula": "Al14Tm32N18O42", "method": "Quenched from the melt with the learned potential PET-MAD, which also gave the vibrations, and relaxed with its cell in r²SCAN (our DFT code). The gap with vibrations is from one snapshot, so its difference from the gap at rest is noisy. A gap is at Γ. It passes over one filled level for every 20 anions, and up to as many empty ones that are spread over fewer than ten atoms. The optical permittivity is from r²SCAN in VASP.", "check_against_measurements": {"summary": "This method failed its check, against internal photoemission from one group on 12 channels and photoemission from seven groups on silicon. Between channels, a change in the insulator's conduction edge over the channel's valence edge was 0.68 eV off (root mean square), where 0.5 was allowed and predicting no change gives 0.70. A change of insulator was 0.69 eV off for electrons, against 0.64, and 0.87 for holes, against 0.92. Without silica, both were about twice as far off as predicting no change. Against internal photoemission, the conduction edges of insulators other than silica lay 0.5 eV too low on silicon, on average, and 0.5 eV too high on germanium. Barriers for holes were 0.7 eV too high on average, and Al₂O₃'s and HfO₂'s on silicon 0.9 to 2.3 eV too high. Nine of the alloy channels weren't compared, SiGe among them. The channel's gap, which the barrier for electrons subtracts, is unchecked, as are the density, the permittivity and the bonds.", "properties": {}}, "known_limit": "Where our DFT code holds a lanthanide's 4f shell in the core, it uses pslibrary's PAW files with an added f projector. That projector was set by agreement with VASP, so a repeat in VASP isn't wholly independent.", "caveats": ["The learned potential treated Tm as Lu. DFT has Tm with its 4f shell in the core, so the edges leave out any 4f levels.", "By our own rule, a cell is partly crystallised if its cations' strongest Bragg peak is over half a perfect crystal's. Glassy ones have 0.15 to 0.4 of it, and some lie between.", "The hybrid's gaps of these glasses can miss those of real films by about 2 eV either way. Silica's is 9.9 eV against a measured 8.9 (Afanas'ev and Stesmans, 2000)."], "quench_ps": 13.8, "partly_crystallised": false, "density_g_cm3": 7.97, "optical_permittivity_zz": 4.235, "gap_ev": {"r2scan": 3.158, "hse06": 3.907, "dielectric_dependent_pbe0": 4.524, "dielectric_dependent_pbe0_with_vibrations": 4.438}, "cations": {"Al": {"anions_around": 4.071, "median_bond_angstrom": 1.833}, "Tm": {"anions_around": 6.344, "median_bond_angstrom": 2.279}}, "largest_force_left_ev_angstrom": 0.016, "structure_from_learned_potential": {"lattice_angstrom": [[11.155, 0.0, 0.0], [0.0, 11.155, 0.0], [0.0, 0.0, 11.155]], "sites_fractional": [["Al", 0.6102, 0.0298, 0.1198], ["O", 0.6546, 0.988, 0.4684], ["O", 0.1011, 0.4713, 0.8449], ["Al", 0.1467, 0.6713, 0.2392], ["Tm", 0.5847, 0.6437, 0.5993], ["O", 0.7109, 0.9062, 0.7619], ["N", 0.5098, 0.7052, 0.2579], ["Tm", 0.6259, 0.2375, 0.6511], ["O", 0.7067, 0.3619, 0.1897], ["O", 0.3642, 0.4119, 0.8346], ["O", 0.5443, 0.9345, 0.2318], ["O", 0.7316, 0.7539, 0.5258], ["O", 0.4984, 0.2439, 0.3027], ["N", 0.9785, 0.1127, 0.1516], ["Tm", 0.8507, 0.8859, 0.6269], ["Al", 0.2542, 0.9956, 0.535], ["Tm", 0.8541, 0.9573, 0.1241], ["O", 0.7529, 0.6221, 0.2901], ["Al", 0.3377, 0.7952, 0.9074], ["Tm", 0.3115, 0.7497, 0.6475], ["O", 0.6998, 0.2402, 0.4652], ["Al", 0.893, 0.2034, 0.8246], ["Tm", 0.5301, 0.9472, 0.6609], ["Tm", 0.0528, 0.1481, 0.5921], ["Tm", 0.7895, 0.4675, 0.7421], ["O", 0.1972, 0.1281, 0.4613], ["O", 0.0353, 0.2154, 0.9124], ["Tm", 0.5381, 0.5417, 0.8762], ["N", 0.1331, 0.6109, 0.0913], ["O", 0.9014, 0.5871, 0.8552], ["N", 0.1694, 0.9973, 0.6786], ["O", 0.8369, 0.2686, 0.674], ["Tm", 0.3306, 0.8374, 0.2859], ["Al", 0.9673, 0.4616, 0.9344], ["N", 0.1982, 0.7252, 0.8447], ["Tm", 0.0497, 0.6424, 0.726], ["O", 0.957, 0.8289, 0.7861], ["N", 0.5086, 0.1574, 0.0753], ["N", 0.957, 0.4339, 0.0964], ["Tm", 0.1454, 0.5158, 0.4303], ["Al", 0.0512, 0.9599, 0.7928], ["O", 0.1411, 0.832, 0.222], ["Al", 0.4184, 0.5977, 0.3428], ["Tm", 0.7906, 0.7496, 0.8998], ["Tm", 0.8525, 0.2598, 0.0871], ["Tm", 0.8078, 0.0809, 0.3829], ["O", 0.8378, 0.8917, 0.3037], ["Tm", 0.2548, 0.556, 0.9418], ["N", 0.7232, 0.1161, 0.2026], ["O", 0.6617, 0.6398, 0.0175], ["Tm", 0.4937, 0.2617, 0.9051], ["Tm", 0.3413, 0.0489, 0.0754], ["Al", 0.2757, 0.0137, 0.8069], ["O", 0.2317, 0.3908, 0.0382], ["Tm", 0.0991, 0.7984, 0.0171], ["O", 0.2038, 0.589, 0.6061], ["N", 0.9118, 0.7833, 0.0527], ["O", 0.4778, 0.7973, 0.555], ["O", 0.348, 0.8562, 0.0634], ["O", 0.9433, 0.0696, 0.7422], ["N", 0.3918, 0.8955, 0.7925], ["O", 0.8572, 0.3538, 0.888], ["N", 0.6688, 0.9227, 0.0106], ["N", 0.404, 0.0607, 0.5558], ["N", 0.1451, 0.9843, 0.9331], ["O", 0.9743, 0.7494, 0.5593], ["N", 0.0114, 0.6343, 0.3341], ["O", 0.7075, 0.4826, 0.5363], ["O", 0.797, 0.1268, 0.9291], ["Tm", 0.3531, 0.3347, 0.1758], ["N", 0.4592, 0.3072, 0.5706], ["Tm", 0.903, 0.6198, 0.1653], ["Tm", 0.1998, 0.2981, 0.8441], ["Tm", 0.8533, 0.3468, 0.502], ["O", 0.2104, 0.1734, 0.1133], ["Tm", 0.5571, 0.3846, 0.428], ["Tm", 0.0359, 0.8432, 0.4006], ["O", 0.9496, 0.9929, 0.4977], ["O", 0.4615, 0.4631, 0.2712], ["O", 0.4339, 0.6138, 0.7203], ["O", 0.6174, 0.3738, 0.7872], ["O", 0.4202, 0.6675, 0.9628], ["O", 0.2267, 0.86, 0.464], ["O", 0.5074, 0.4148, 0.0339], ["Al", 0.3252, 0.2097, 0.5673], ["Tm", 0.1147, 0.1888, 0.2906], ["O", 0.9422, 0.4993, 0.5894], ["N", 0.1782, 0.3759, 0.2823], ["Tm", 0.6604, 0.8127, 0.3529], ["N", 0.2659, 0.6421, 0.3417], ["Al", 0.0859, 0.1135, 0.0269], ["O", 0.6807, 0.6245, 0.7673], ["Tm", 0.4939, 0.07, 0.3776], ["Al", 0.6104, 0.2375, 0.1893], ["Tm", 0.6133, 0.5286, 0.1681], ["Al", 0.1163, 0.444, 0.1405], ["N", 0.2037, 0.291, 0.6475], ["O", 0.4596, 0.5452, 0.4883], ["O", 0.9638, 0.2223, 0.4207], ["O", 0.3335, 0.029, 0.2717], ["Al", 0.6908, 0.0185, 0.8759], ["Tm", 0.3469, 0.4539, 0.6462], ["O", 0.3314, 0.149, 0.8756], ["Tm", 0.857, 0.6239, 0.4636], ["Tm", 0.5343, 0.7816, 0.0799], ["O", 0.5884, 0.1106, 0.7887]]}, "structure_after_r2scan": {"lattice_angstrom": [[11.178, -0.14, -0.053], [-0.14, 11.42, -0.029], [-0.053, -0.029, 10.95]], "sites_fractional": [["Al", 0.6073, 0.0251, 0.1241], ["O", 0.6507, 0.0022, 0.4854], ["O", 0.1003, 0.4718, 0.8397], ["Al", 0.1515, 0.6747, 0.2423], ["Tm", 0.5893, 0.6436, 0.6001], ["O", 0.7093, 0.9025, 0.7645], ["N", 0.5223, 0.7046, 0.2667], ["Tm", 0.6237, 0.2314, 0.6438], ["O", 0.7058, 0.3531, 0.167], ["O", 0.3658, 0.4154, 0.8324], ["O", 0.5364, 0.9376, 0.2414], ["O", 0.7361, 0.7541, 0.5299], ["O", 0.4968, 0.252, 0.2925], ["N", 0.9779, 0.1098, 0.1531], ["Tm", 0.8551, 0.8868, 0.6301], ["Al", 0.2515, 0.0004, 0.5415], ["Tm", 0.8505, 0.9524, 0.129], ["O", 0.7653, 0.5734, 0.2907], ["Al", 0.3395, 0.7952, 0.9052], ["Tm", 0.3162, 0.7462, 0.6358], ["O", 0.6956, 0.2446, 0.4568], ["Al", 0.8916, 0.201, 0.8205], ["Tm", 0.5303, 0.9506, 0.6603], ["Tm", 0.0478, 0.1502, 0.5925], ["Tm", 0.7841, 0.4619, 0.742], ["O", 0.1954, 0.128, 0.4635], ["O", 0.0352, 0.2111, 0.9086], ["Tm", 0.5332, 0.5385, 0.8768], ["N", 0.1323, 0.6107, 0.0933], ["O", 0.9019, 0.5835, 0.8549], ["N", 0.1635, 0.0071, 0.6825], ["O", 0.8431, 0.2655, 0.6662], ["Tm", 0.3368, 0.8413, 0.295], ["Al", 0.9689, 0.4589, 0.9306], ["N", 0.1978, 0.7254, 0.8442], ["Tm", 0.0517, 0.6441, 0.727], ["O", 0.9578, 0.8319, 0.7945], ["N", 0.5109, 0.1468, 0.0686], ["N", 0.9602, 0.429, 0.0947], ["Tm", 0.1351, 0.5184, 0.4366], ["Al", 0.0493, 0.9652, 0.7976], ["O", 0.1496, 0.8315, 0.224], ["Al", 0.4207, 0.6005, 0.3429], ["Tm", 0.7896, 0.7468, 0.9], ["Tm", 0.8538, 0.2555, 0.083], ["Tm", 0.8072, 0.0835, 0.3857], ["O", 0.8203, 0.894, 0.3113], ["Tm", 0.2524, 0.5597, 0.9396], ["N", 0.7193, 0.1149, 0.207], ["O", 0.6588, 0.6374, 0.0195], ["Tm", 0.4935, 0.2566, 0.9018], ["Tm", 0.3369, 0.0465, 0.0788], ["Al", 0.2753, 0.0148, 0.8072], ["O", 0.2286, 0.3962, 0.0356], ["Tm", 0.0978, 0.7996, 0.0177], ["O", 0.2051, 0.5883, 0.6095], ["N", 0.9091, 0.7813, 0.0585], ["O", 0.4882, 0.7999, 0.5402], ["O", 0.3537, 0.8567, 0.0617], ["O", 0.9369, 0.065, 0.7416], ["N", 0.3854, 0.8955, 0.7859], ["O", 0.8608, 0.3491, 0.8833], ["N", 0.6698, 0.9206, 0.0151], ["N", 0.4021, 0.0663, 0.5621], ["N", 0.1467, 0.9867, 0.9398], ["O", 0.9769, 0.7523, 0.5637], ["N", 0.0138, 0.6446, 0.3342], ["O", 0.7105, 0.4817, 0.545], ["O", 0.7946, 0.1278, 0.927], ["Tm", 0.3526, 0.3391, 0.1717], ["N", 0.4581, 0.3056, 0.5635], ["Tm", 0.9079, 0.6114, 0.1627], ["Tm", 0.1999, 0.3013, 0.8445], ["Tm", 0.8541, 0.3485, 0.4916], ["O", 0.2133, 0.1782, 0.1135], ["Tm", 0.5586, 0.3894, 0.4248], ["Tm", 0.0394, 0.8444, 0.4026], ["O", 0.952, 0.9922, 0.4962], ["O", 0.4589, 0.4689, 0.2688], ["O", 0.4363, 0.6173, 0.7178], ["O", 0.6175, 0.3679, 0.7849], ["O", 0.4208, 0.6692, 0.9605], ["O", 0.2284, 0.8642, 0.4726], ["O", 0.5015, 0.4079, 0.0332], ["Al", 0.3215, 0.2115, 0.5674], ["Tm", 0.1153, 0.1924, 0.2921], ["O", 0.9574, 0.4983, 0.5639], ["N", 0.175, 0.3803, 0.2862], ["Tm", 0.6426, 0.8318, 0.377], ["N", 0.2706, 0.6492, 0.349], ["Al", 0.0863, 0.1148, 0.0279], ["O", 0.6811, 0.6165, 0.7708], ["Tm", 0.4914, 0.0856, 0.3796], ["Al", 0.6096, 0.2325, 0.181], ["Tm", 0.6178, 0.5205, 0.167], ["Al", 0.1174, 0.4462, 0.1415], ["N", 0.2041, 0.2961, 0.6436], ["O", 0.463, 0.5439, 0.4893], ["O", 0.9598, 0.2185, 0.4178], ["O", 0.3317, 0.0312, 0.2771], ["Al", 0.6902, 0.0159, 0.8778], ["Tm", 0.3474, 0.4537, 0.6413], ["O", 0.3292, 0.152, 0.8711], ["Tm", 0.8571, 0.6247, 0.4605], ["Tm", 0.5366, 0.7773, 0.0846], ["O", 0.5906, 0.1058, 0.7861]]}, "run_times": ["r²SCAN and HSE06 on the channel's crystal in our DFT code (8 atoms): 26 s on 16 vCPUs (Intel Xeon).", "melt, quench and vibrations of the glass with PET-MAD, 6 runs (106 atoms): 1,789 to 2,173 s each on 4 vCPUs (AMD EPYC).", "r²SCAN relaxation of the glass in our DFT code, 6 runs (106 atoms): 152 to 330 s each on 16 vCPUs (AMD EPYC, Intel Xeon).", "levels of the glass in our DFT code, once with HSE06 and twice with dielectric-dependent PBE0, 6 runs (106 atoms): 190 to 588 s each on 16 vCPUs (AMD EPYC, Intel Xeon).", "melt and quench of the insulator on the channel with PET-MAD, 10 runs (224 atoms): 635 to 2,392 s each on 16 vCPUs (AMD EPYC, Intel Xeon).", "r²SCAN relaxation of the stack in our DFT code, 10 runs (224 atoms): 173 to 443 s each on 16 vCPUs (AMD EPYC, Intel Xeon)."]}